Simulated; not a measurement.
{"formula": "Sr2CrUO6", "space_group": "P2_1/c", "property": "orbital make-up of the electronic states", "method": {"name": "r²SCAN+U (U = 1 eV on Cr and 1 eV on uranium), with Löwdin's projections of the states", "program": "dft", "known_error": "We haven't tested it with a U on an f shell, and without a U another choice of orbitals often changes a share by 10 to 60% of itself, and typically moves a centre by 0.1 eV, or by 0.3 for an early metal's d and 0.7 for a metal's p."}, "notes": ["The DFT code projects the states on free atoms' orbitals, made orthogonal by Löwdin's method, and our own script averages over energy, so counts and shares are approximate.", "A shell's centre is the mean energy of the middle 80% of its filled states, over all its element's atoms, and its marks are the means around their 10% and 90% points. Its count includes its share of the bonds, so a formally empty shell has one too.", "What a shell has below the lowest energy that is counted, as in the 2s bands of N, O and F, is left out, so its count can be short.", "Energies are from the valence-band top, and states are counted down to −12 eV. A shell may have gaps between its marks, so its centre is a mean and needn't be a level. Weight in a distant band can pull a mark far out, and the centre too.", "The U lowers the filled states of the shell that it acts on and raises the empty ones, so these figures depend on its size.", "In reality the 5f states of U are much changed by spin–orbit coupling and by correlation, which are left out, so their figures are only a rough guide.", "The shares of the highest filled and the lowest empty state are means over any states that are degenerate with them. Those within 0.3 eV can differ, since a flatter band nearby can outweigh that state.", "The rest of the states lies in shells that aren't named, such as most elements' outer s, or in no orbital, as between the atoms. Most metals' empty p shells aren't projected on, so their neighbours' counts and shares take in part of that weight.", "The empty d shell of Sr is projected on for the shares, and not for the counts.", "The d shells of Sr and U are wide enough to take in part of the neighbours' states, so their weight in the filled states can be too high.", "The remaining notes are on the crystal's structure and ground state.", "The ground state's moments on uranium are the spins alone, without the orbital moments that spin–orbit coupling brings. The real moments on uranium, and their order, may be quite different, or they may vanish.", "In our tests on oxides, the gap in r²SCAN with a U missed measured ones by 0.5 eV on average, and was about as often too wide as too narrow.", "With spin–orbit coupling a gap in r²SCAN+U is usually too narrow, so it needn't be nearer the real one than the gap without.", "r²SCAN+U can choose the wrong magnetic order, or give one to a crystal that really has none."], "caution": "The crystal's structure or ground state is in some doubt; see the notes after the results.", "structure": {"cell": {"a": 5.769, "b": 5.766, "c": 9.954, "beta": 125.16}, "sites": [["Sr", "4e", 0.2427, 0.0251, 0.7485], ["Cr", "2a", 0, 0, 0], ["U", "2d", 0.5, 0, 0.5], ["O", "4e", 0.1767, 0.228, 0.4655], ["O", "4e", 0.235, 0.7125, 0.4645], ["O", "4e", 0.3079, 0.012, 0.2414]], "relaxed_in": "r²SCAN+U (U = 1 eV on Cr and 1 eV on uranium)", "starting_structure": "a calculated one from the Alexandria database"}, "values": {"filled_shells": {"Cr 3d": {"electrons_per_atom": 4.1, "centre_eV": -2.3, "lower_mark_eV": -4.7, "upper_mark_eV": -0.5}, "U 6d": {"electrons_per_atom": 1.7, "centre_eV": -4.03, "lower_mark_eV": -5.0, "upper_mark_eV": -2.6}, "U 5f": {"electrons_per_atom": 2.6, "centre_eV": -1.65, "lower_mark_eV": -3.7, "upper_mark_eV": 0.0}, "O 2p": {"electrons_per_atom": 4.9, "centre_eV": -3.06, "lower_mark_eV": -4.7, "upper_mark_eV": -1.5}}, "shares_within_0.3_eV_of_the_valence_band_top_percent": {"U 5f": 92, "Cr 3d": 4, "O 2p": 3, "Sr 4d": 1}, "shares_within_0.3_eV_of_the_conduction_band_bottom_percent": {"U 5f": 62, "Cr 3d": 25, "O 2p": 6, "Sr 4d": 2, "the rest": 5}, "shares_of_the_highest_filled_state_percent": {"U 5f": 94, "O 2p": 3, "Cr 3d": 3}, "shares_of_the_lowest_empty_state_percent": {"U 5f": 60, "Cr 3d": 27, "O 2p": 6, "Sr 4d": 2, "the rest": 5}}, "ground_state": {"method": "r²SCAN+U", "program": "dft", "energy_above_hull_meV_per_atom": 0, "magnetic_order": "antiferromagnetic", "kind_of_order_is_decided_in_this_method": false}, "notes_on_the_results": {"notes": ["The remaining notes are on the crystal's structure and ground state.", "Learned potentials relaxed some other structures of this formula and put them higher, and DFT didn't calculate them, so one may still be lower.", "The magnetic order is undecided, since the lowest states are too close to rank with confidence.", "The gap depends on the order: in r²SCAN+U and on the same k-points, another state, with a net moment of 1.0 μB per formula unit, has a gap that is 0.10 eV narrower.", "The electrons with a U may settle in several states, and this is the lowest that a search found in this cell."]}, "run_times": {"this_property": ["r²SCAN+U single point with density of states, 2 runs (20 atoms, 75 k-points, 700-point k-mesh for the density of states, spin-polarised): 1.9 to 4.7 min each on 16 vCPUs.", "Of these, the runs added for the analysis of the shells (methods run: r²SCAN+U) used 31 vCPU-minutes.", "Of these, the runs added for the analysis of the band edges (methods run: r²SCAN+U) used 75 vCPU-minutes.", "A calculation may also rest on runs that weren't added for it."]}}